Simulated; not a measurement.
{"formula": "ZnAs2", "space_group": "P2_1/c", "property": "relaxed structure and ground state", "method": {"name": "SCAN", "program": "VASP 6.6.1", "in_general": "The crystal is relaxed with density functional theory in VASP, a plane-wave PAW code, using SCAN, a meta-GGA functional, with spin. DFT starts from a learned potential's guess (PET-MAD or PET-OMat) where that lies near the starting structure, and from the starting structure too where the guess goes far. A few collinear magnetic orders are tried wherever a moment survives, and the relaxation keeps the starting symmetry unless such an order lowers it. All this is at 0 K, for perfectly ordered crystals, without zero-point energy, spin–orbit coupling, a Hubbard U or long-range dispersion forces. VASP gives the energies, forces and stresses, and our own optimiser moves the atoms and the cell, with the stress corrected for the finite cutoff."}, "values": {"volume_Å3_per_atom": 23.19, "density_g_per_cm3": 5.14, "formation_energy_eV_per_atom": -0.191, "band_gap_eV": 0.46, "least_direct_gap_eV": 0.46, "magnetic_order": "none"}, "structure": {"cell": {"a": 9.245, "b": 7.693, "c": 8.015, "beta": 102.52}, "sites": [["Zn", "4e", 0.0826, 0.2488, 0.395], ["Zn", "4e", 0.3891, 0.5994, 0.2232], ["As", "4e", 0.0657, 0.7442, 0.892], ["As", "4e", 0.2375, 0.513, 0.4327], ["As", "4e", 0.2434, 0.5088, 0.9364], ["As", "4e", 0.3852, 0.5772, 0.7193]], "relaxed_in": "SCAN", "starting_structure": "a measured one from the Crystallography Open Database", "before_relaxation": {"space_group": "P2_1/c", "cell": {"a": 9.287, "b": 7.691, "c": 8.01, "beta": 102.28}, "sites": [["Zn", "4e", 0.0809, 0.2479, 0.3957], ["Zn", "4e", 0.3925, 0.5963, 0.2207], ["As", "4e", 0.0691, 0.7468, 0.8919], ["As", "4e", 0.2401, 0.513, 0.4345], ["As", "4e", 0.2414, 0.5082, 0.9368], ["As", "4e", 0.3803, 0.5776, 0.7226]]}}, "measured": ["Measured at an unlisted temperature: a = 9.287 Å, b = 7.691 Å, c = 8.010 Å and β = 102.28° (Fleet, Acta Crystallographica B 30, 122, 1974; COD 2106677). The relaxed volume is 0.5% smaller. In the measured cell, the relaxed fractional coordinates put every atom within 0.06 Å of its measured place."], "notes_on_the_results": {"notes": ["Relaxed ZnAs₂: space group P2_1/c, 24 atoms in the primitive cell, 23.19 Å³ per atom, 5.14 g/cm³", "Neighbours: Zn1 has 4 As (2 at 2.41, 1 at 2.46 and 1 at 2.47 Å) [ZnAs₄ tetrahedron]. Zn2 has 4 As (1 at 2.45, 1 at 2.49 and 2 at 2.50 Å) [ZnAs₄ tetrahedron, angles 105 to 125°]. As1 has 2 Zn at 2.41 Å and 2 As at 2.42 and 2.43 Å. As2 has 2 As at 2.43 and 2.45 Å and 2 Zn at 2.47 and 2.50 Å. As3 has 2 As at 2.42 and 2.45 Å and 2 Zn at 2.46 and 2.50 Å. As4 has 2 Zn at 2.45 and 2.49 Å and 2 As at 2.45 Å.", "Formation energy: −0.191 eV per atom, from hcp Zn (space group P6_3/mmc) and grey As (space group R-3m).", "Magnetism: no moments survive from a start with parallel spins.", "Band gap (SCAN): 0.46 eV, direct, at Γ."]}, "run_times": {"this_calculation": ["The learned potential PET-MAD, first guess at the structure, which DFT may not use (24 atoms): 23 s on 4 vCPUs (AMD EPYC).", "VASP, SCAN single point, 3 runs (24 atoms): from 6.0 min (12 k-points, spin-polarised, light settings) to 15 min (48 k-points) on 16 vCPUs (AMD EPYC), summing to 34 min.", "The learned potential PET-OMat, finite-difference Hessian to precondition DFT's relaxation (24 atoms): 9 s on 4 vCPUs (AMD EPYC).", "VASP, SCAN relaxation (24 atoms, 3×3×3 k-mesh, 7 steps): 54 min on 16 vCPUs (AMD EPYC).", "VASP, SCAN single point with band energies (24 atoms, 40 k-points, bands at 104 k-points): 1.8 h on 16 vCPUs (AMD EPYC).", "Together these used 52 vCPU-hours."]}}